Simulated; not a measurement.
{"formula": "Ta3Be2", "space_group": "P4/mbm", "property": "orbital make-up of the electronic states", "method": {"name": "r²SCAN, with Löwdin's projections of the states", "program": "our DFT code", "known_error": "In our tests on 61 crystals, our DFT code and VASP agreed within 0.05 eV on a centre and 1 point on a share nine times in ten, but another choice of orbitals often changes a share by 10 to 60% of itself, and typically moves a centre by 0.1 eV, or by 0.3 for an early metal's d and 0.7 for a metal's p."}, "notes": ["Our DFT code projects the states on free atoms' orbitals, made orthogonal by Löwdin's method, and our own script averages over energy, so counts and shares are approximate.", "A shell's centre is the mean energy of the middle 80% of its filled states, over all its element's atoms, and its marks are the means around their 10% and 90% points. Its count includes its share of the bonds, so a formally empty shell has one too.", "Energies are from the Fermi level, and states are counted down to −17 eV. A shell may have gaps between its marks, so its centre is a mean and needn't be a level. Weight in a distant band can pull a mark far out, and the centre too.", "Densities of states are of both spins, and are converged to about 5%, except beside narrow peaks and in dips. Those at the Fermi level are averaged over about 0.1 eV, so beside a steep edge they take in its tail.", "The rest of the states lies in shells that aren't named, such as most elements' outer s, or in no orbital, as between the atoms. Most metals' empty p shells aren't projected on, so their neighbours' counts and shares take in part of that weight.", "These states are calculated without spin–orbit coupling, which would split Ta 5d."], "values": {"filled_shells": {"Ta 5d": {"electrons_per_atom": 3.9, "centre_eV": -1.56, "lower_mark_eV": -4.0, "upper_mark_eV": -0.3}}, "states_at_the_fermi_level_per_eV_per_atom": 0.69, "mean_states_per_eV_per_atom_in_ranges_from_the_fermi_level": {"−1.5 to 0 eV": 1.23, "−0.3 to 0 eV": 1.06, "0 to 0.3 eV": 0.53, "0 to 1.5 eV": 0.33}, "shares_at_the_fermi_level_percent": {"Ta 5d": 78, "the rest": 22}, "states_at_the_fermi_level_per_eV_per_atom_of_its_element": {"Ta 5d": 0.9}}, "structure": {"cell": {"a": 6.494, "c": 3.337}, "sites": [["Ta", "2a", 0, 0, 0], ["Ta", "4h", 0.179, 0.679, 0.5], ["Be", "4g", 0.3859, 0.8859, 0]], "relaxed_in": "r²SCAN", "starting_structure": "a calculated one from the Materials Project"}, "ground_state": {"method": "r²SCAN", "program": "our DFT code", "energy_above_hull_meV_per_atom": 0, "magnetic_order": "none"}, "notes_on_the_results": {"notes": ["Within 1.5 eV of the Fermi level the density of states, per eV and atom and averaged over about 0.1 eV, is highest (1.51) at −0.75 eV. It stays above half of that from −1.43 to −0.03 eV. Within 1.5 eV of the Fermi level it is lowest (0.22) at +1.35 eV."]}, "run_times": {"this_property": ["Our DFT code, r²SCAN single point with density of states (10 atoms, 396 k-points, 2,000-point k-mesh for the density of states): 11 s on 16 vCPUs (AMD EPYC)."]}}